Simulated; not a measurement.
{"formula": "Na2CdSiO4", "space_group": "I-4", "property": "Bader charges", "method": {"name": "r²SCAN, with Bader's analysis of the density", "program": "our DFT code", "known_error": "In our tests on over 100 crystals, our DFT code's and VASP's mean charges of an element differed by 0.01 e in the median, and by about 0.3 e at most, in perchlorates, where our DFT code's match a calculation with all the electrons."}, "notes": ["A Bader charge is not an oxidation state: in a salt it's usually smaller, and in an alloy it also counts how the atoms share the space.", "Our own script averages the atoms' charges, and gives any maximum of the density on a bond between two like atoms of a non-metal or metalloid to those atoms.", "The remaining notes are on the crystal's structure and ground state.", "The gap in r²SCAN is typically 20 to 30% too narrow, by our tests."], "structure": {"cell": {"a": 5.03, "c": 8.642}, "sites": [["Na", "2a", 0, 0, 0], ["Na", "2c", 0, 0.5, 0.25], ["Cd", "2b", 0, 0, 0.5], ["Si", "2d", 0, 0.5, 0.75], ["O", "8g", 0.1853, 0.3012, 0.6446]], "relaxed_in": "r²SCAN", "starting_structure": "a calculated one from the Alexandria database"}, "values": {"mean_charges_e": {"Na": 0.88, "Cd": 1.24, "Si": 3.29, "O": -1.57}, "mean_basin_volumes_Å3": {"Na": 9.0, "Cd": 18.0, "Si": 2.9, "O": 17.6}}, "ground_state": {"method": "r²SCAN", "program": "our DFT code", "energy_above_hull_meV_per_atom": 23, "magnetic_order": "none"}, "run_times": {"this_property": ["Our DFT code, r²SCAN single point with Bader charges (8 atoms, 432 k-points): 11 s on 4 vCPUs (Intel Xeon)."]}}